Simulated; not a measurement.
{"step": "C6H6* → CHCHCHCHCHCH*", "abbreviations": {"C6H6": "benzene, C6H6"}, "face": "Rh(111)", "about": "Part of a network of reactions for the thermal atomic layer deposition of Rh on itself. The slab was cut from the crystal at rev-vdW-DF2's lattice (a = 3.811 Å), and is 6.6 Å thick, with its lowest 50% of atoms held. In rev-vdW-DF2's tests of this slab with Cl, CO and an adatom, a finer k-mesh than the energies' moved an energy of adsorption by up to 0.01 eV (0.6%), a wider cell (where the site was the same) by 0.04 eV (2.1%), and more held layers by 0.06 eV (3.0%), where the percentages are of those energies' mean size. The clean slab has no moment in rev-vdW-DF2, but r²SCAN+rVV10 has a magnetic state that is 3 meV an atom lower, which isn't used.", "method": "Plane-wave PAW DFT in our DFT code. rev-vdW-DF2 made the structures and vibrations, from starts that learned potentials proposed, and r²SCAN+rVV10, optB88-vdW and RPBE are single points on those structures. optB88-vdW is close kin to rev-vdW-DF2, so their agreement shows little, and RPBE has no dispersion, so it binds large fragments too weakly. A star marks what is adsorbed. Each fragment is alone in its cell on a clean face, where a film that grows is crowded and rough. Energies are electronic, with no zero-point energy unless they say so. The slab is Rh64, with its lowest 32 atoms held, in a cell of 1.01 nm² by 22.5 Å, with a dipole correction. Its k-mesh is 2×2 shifted for structures and 3×3 shifted for energies, which are extrapolated from a Gaussian smearing of 0.2 eV. Each energy had a search for lower electronic states. rev-vdW-DF2's also tested for a magnet, and the other methods have spin only where it found one. Wavenumbers are with the slab held still, so by the reduced mass the stretch of a bond to one of its atoms is too low, by up to about half where that atom is much the lighter. Reactants and products are each at their lowest found, and apart, from runs that aren't among those timed here. Free molecules and solids were relaxed in rev-vdW-DF2 too, in cells and meshes of their own, and each method has one cutoff for them and the slab. Atoms count as bonded within 1.22 times the sum of their covalent radii plus 0.1 Å, and hollows of different stacking aren't told apart.", "search": "The learned potential PET-MAD began 18 scans and 40 guesses with the bonds half made, and refined the lowest, which it also tried at 24 other places. Another learned potential climbed from 32 copies of the lowest tops. DFT tried 2 of the lowest paths, and a lower one may exist. Moves between sites and conformers are taken to be faster than the step. One calculator jumped between all these structures, which is the likely cause of any warning on its trajectory's energy.", "known_errors": ["Against 15 barriers of small molecules on Ru, Rh, Ir and NiAl, derived from measurements (three are those of functionals that match molecular beams, one of them RPBE), the mean absolute error was 0.41 eV (46% of the mean size) in rev-vdW-DF2, 0.50 (55%) in r²SCAN+rVV10, 0.35 (39%) in optB88-vdW and 0.16 (18%) in RPBE. On average rev-vdW-DF2 put the 7 from the gas 0.56 eV (77%) too low, the 5 splittings on the surface 0.29 eV (31%) too low and the 3 recombinations 0.28 eV (22%) too high. In rev-vdW-DF2, 29 differences between them of over 0.2 eV (0.87 on average) were 58% off, and 86% had the right sign. So rev-vdW-DF2 missed our pass mark (0.2 eV and 25%, with differences under 50% off and 85% right in sign). RPBE met it. Trends between faces are barely tested. No measured case had a halogen, a precursor or a large ligand, or was on Mo or a silicide.", "A random 162 steps were searched again on PET-MAD alone, about three times as hard and from another seed. In rev-vdW-DF2 its top was over 0.1 eV lower (about 14% of a typical barrier) in 24, and that much higher in 11. Only 10 of the lower ones were converged saddles that lead to the products, and those were at most 0.5 eV lower.", "As a test of the program alone, VASP made r²SCAN+rVV10 single points on the same structures for 1099 steps of smaller fragments without spin. Its barriers differed from our DFT code's by a mean 0.004 eV (0.6% of their mean size), and by at most 0.03."], "outcome": "The top is a saddle that was converged on DFT's forces, with a negative curvature along its mode. DFT relaxations from its two sides gave the structures before and after it. Those could stop at 0.05 eV/Å, so either may be a shelf and no true minimum.", "top_above_the_reactants_eV": {"rev-vdW-DF2": 1.46, "r²SCAN+rVV10": 1.49, "optB88-vdW": 1.52, "RPBE": 1.5, "range": "0.06 eV, 4% of their mean size (0.06 eV without RPBE)"}, "top_above_the_free_molecule_eV": {"rev-vdW-DF2": -0.93, "r²SCAN+rVV10": -1.32, "optB88-vdW": -0.69, "RPBE": 0.89, "range": "2.21 eV, 231% of their mean size (0.63 eV without RPBE)", "signs": "differ, but only by RPBE's"}, "reaction_energy_eV": {"rev-vdW-DF2": 0.84, "r²SCAN+rVV10": 0.81, "optB88-vdW": 0.89, "RPBE": 0.85, "range": "0.08 eV, 9% of their mean size (0.08 eV without RPBE)", "signs": "agree"}, "rates": {"about": "By transition-state theory, at kT/h over the highest in free energy of the top and the two sides, with no tunnelling, diffusion or count of equivalent paths. Where two fragments meet, a constant is per site, and is to be multiplied by both coverages. The adsorbate's atoms vibrate harmonically on a rigid slab, with imaginary modes and those under 50 cm⁻¹ raised to that, which understates the entropy of what is loosely bound.", "°C": [200, 300, 400], "forward": {"rev-vdW-DF2_zero_point_change_to_the_top_eV": -0.1, "rev-vdW-DF2_prefactor_over_the_top_at_300_°C_per_s": "1.3e+13", "log10_rate_constant_per_s": {"rev-vdW-DF2": [-1.5, 1.1, 3.0], "r²SCAN+rVV10": [-1.8, 0.9, 2.8], "optB88-vdW": [-2.1, 0.6, 2.5], "RPBE": [-1.9, 0.8, 2.7], "range": [0.6, 0.5, 0.5], "range_without_RPBE": [0.6, 0.5, 0.5]}}, "backward": {"rev-vdW-DF2_zero_point_change_to_the_top_eV": -0.01, "rev-vdW-DF2_prefactor_over_the_top_at_300_°C_per_s": "1.5e+13", "log10_rate_constant_per_s": {"rev-vdW-DF2": [6.7, 7.8, 8.7], "r²SCAN+rVV10": [6.0, 7.3, 8.2], "optB88-vdW": [6.6, 7.8, 8.6], "RPBE": [6.4, 7.6, 8.5], "range": [0.7, 0.5, 0.5], "range_without_RPBE": [0.7, 0.5, 0.5]}}, "from_the_gas": {"about": "Of an ideal gas that is trapped at every collision, and then either leaves or takes this step, on 15 sites a nm².", "collisions_per_site_and_s_at_10_Pa": [9100.0, 8300.0, 7700.0], "log10_chance_per_collision": {"rev-vdW-DF2": [0.0, 0.0, 0.0], "r²SCAN+rVV10": [0.0, 0.0, 0.0], "optB88-vdW": [0.0, 0.0, 0.0], "RPBE": [-13.0, -11.4, -10.3], "range": [13.0, 11.4, 10.3], "range_without_RPBE": [0.0, 0.0, 0.0]}}}, "in_rev-vdW-DF2": {"apart": {"C6H6*": "C to 1 Rh (×6)", "CHCHCHCHCHCH*": "C to 2 Rh (×2); C to 1 Rh (×4)"}, "along_the_path": {"before": {"eV_against_the_top_on_the_structures_mesh": -1.42, "parting_C7–C9_Å": 1.43, "bonded": "C to 1 Rh (×6)"}, "top": {"eV_against_the_top_on_the_structures_mesh": 0.0, "parting_C7–C9_Å": 2.04, "bonded": "C to 1 Rh (×4); C to 2 Rh (×2)"}, "after": {"eV_against_the_top_on_the_structures_mesh": -0.58, "parting_C7–C9_Å": 2.82, "bonded": "C to 1 Rh (×4); C to 3 Rh (×2)"}}, "at_the_top": {"bonds_to_the_slab_Å": {"C1–Rh(s)": [2.16], "C3–Rh(s)": [2.17], "C5–Rh(s)": [2.19], "C7–Rh(s)": [2.01, 2.42], "C9–Rh(s)": [2.03, 2.37], "C11–Rh(s)": [2.21]}, "own_bonds_Å": {"C1–C3": 1.44, "C3–C5": 1.46, "C5–C7": 1.43, "C1–C11": 1.46, "C9–C11": 1.43}, "bader_charge_e": -0.29, "bader_charges_e": {"C1": -0.07, "C3": -0.07, "C5": -0.06, "C7": -0.18, "C9": -0.18, "C11": -0.06}, "work_function_eV": {"clean": 5.43, "with_it": 4.35}, "d_band_centre_of_the_bonded_atoms_when_clean_eV": -1.77, "largest_move_of_a_slab_atom_Å": 0.16, "wavenumbers_cm-1": "492i 109 120 142 335 341 388 398 488 498 549 591 731 763 796 821 842 867 869 939 958 1050 1100 1132 1194 1203 1348 1354 1390 1395 2985 2986 3006 3008 3023 3036", "structure_Å": "C1 0.00 0.00 2.14; H2 -0.87 -0.56 2.49; C3 1.26 -0.70 2.13; H4 1.24 -1.74 2.47; C5 2.56 -0.04 2.19; H6 3.29 -0.48 2.89; C7 2.73 1.32 1.82; H8 3.47 1.93 2.36; C9 0.94 2.31 1.80; H10 1.05 3.27 2.33; C11 -0.12 1.45 2.20; H12 -0.89 1.85 2.88; Rh(s) 0.56 -0.42 0.10; Rh(s) 3.31 -0.34 0.16; Rh(s) 1.98 2.04 0.09; Rh(s) -0.74 2.02 0.16"}}, "notes": ["No barrier was sought between the gas and its adsorbed state."], "run_times": ["a search for a fragment's poses with the learned potential PET-MAD (76 atoms): 864 s on 16 vCPUs (AMD EPYC).", "a search for a step's saddles with the learned potential PET-MAD (76 atoms): 529 s on 16 vCPUs (AMD EPYC).", "rev-vdW-DF2 search for a saddle and its ends in our DFT code, with the learned potential PET-MAD choosing the steps (76 atoms): 504 s on 16 vCPUs (AMD EPYC).", "rev-vdW-DF2 relaxation of a slab in our DFT code (64 atoms): 27 s on 16 vCPUs (AMD EPYC).", "rev-vdW-DF2 single point on a slab in our DFT code, with a search for lower electronic states, 3 runs (64 to 76 atoms): 21 to 381 s each on 16 vCPUs (AMD EPYC).", "r²SCAN+rVV10 single point on a slab in our DFT code, with a search for lower electronic states, 2 runs (64 to 76 atoms): 103 to 183 s each on 16 vCPUs (AMD EPYC).", "optB88-vdW single point on a slab in our DFT code, with a search for lower electronic states, 2 runs (64 to 76 atoms): 43 to 51 s each on 16 vCPUs (AMD EPYC).", "RPBE single point on a slab in our DFT code, with a search for lower electronic states, 2 runs (64 to 76 atoms): 26 to 50 s each on 16 vCPUs (AMD EPYC).", "searches for saddles and their ends with a learned potential, and not DFT (76 atoms): 6 s on one shared H100.", "rev-vdW-DF2 force constants of an adsorbate by finite differences in our DFT code, 2 runs (76 atoms): 650 to 709 s each on 16 vCPUs (AMD EPYC)."]}